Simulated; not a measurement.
{"formula": "Ni7PtSi8", "space_group": "P-1", "property": "surface energy and work function", "of": {"face": "(-1 1 1)", "termination": "2 Si, with 2 Ni at 0.10 Å and Ni2Si2 at 0.65 Å beneath it as cut"}, "method": {"name": "r²SCAN on a slab", "program": "dft", "known_error": "In our r²SCAN tests, work functions were 0.2 eV too low on average and up to 0.7 (37 faces of 16 crystals), and five elements' mean surface energies within 21% of measurement; compounds' are untested."}, "notes": ["The slab has no spin, so any moment that Ni would take up at the face is left out.", "The surface stress is rough: in our test on one face of a metal, it went from 0.8 to 1.9 N/m with the mesh and the thickness.", "The cut breaks 24.1 Ni–Si (2.27 to 2.45 Å), 6.6 Ni–Ni (2.67 to 2.78 Å), 3.3 Si–Si (2.63 to 2.67 Å), 2.2 Ni–Pt (2.75 Å) and 2.2 Pt–Si (2.40 Å) bonds per nm², for the two new faces together.", "The slab is bare and stoichiometric. A learned potential (PET-OMat) chose its cut and starting positions, from which r²SCAN relaxed it. A reconstruction may have been missed, and no other thickness was tried.", "The values leave out spin–orbit coupling."], "values": {"surface_energy_J_per_m2": 1.67, "work_function_eV": 4.68, "tensile_surface_stress_averaged_over_directions_N_per_m": 1.9, "outer_atoms_move_out_from_slab_middle_A": {"Si": {"least": -0.25, "greatest": -0.1}}}, "structure": {"cell": {"a": 7.656, "b": 7.673, "c": 8.5, "alpha": 114.29, "beta": 114.22, "gamma": 95.03}, "sites": [["Ni", "2i", 0.0292, 0.3394, 0.3762], ["Ni", "2i", 0.1637, 0.9691, 0.6253], ["Ni", "2i", 0.2244, 0.914, 0.1265], ["Ni", "2i", 0.279, 0.5909, 0.8706], ["Ni", "2i", 0.3424, 0.53, 0.3794], ["Ni", "2i", 0.4132, 0.2199, 0.1277], ["Ni", "2i", 0.4682, 0.1573, 0.6195], ["Pt", "2i", 0.0911, 0.2807, 0.8744], ["Si", "2i", 0.066, 0.6376, 0.386], ["Si", "2i", 0.1123, 0.1903, 0.1305], ["Si", "2i", 0.1407, 0.067, 0.3815], ["Si", "2i", 0.2114, 0.6211, 0.1369], ["Si", "2i", 0.3071, 0.8889, 0.8759], ["Si", "2i", 0.3626, 0.4452, 0.6254], ["Si", "2i", 0.4018, 0.3054, 0.8744], ["Si", "2i", 0.4431, 0.8617, 0.6256]], "relaxed_in": "r²SCAN", "starting_structure": "an ordered model of a disordered alloy, made by putting other elements into a structure from the Materials Project or the Crystallography Open Database and relaxing it with the learned potential PET-OMat", "slab": {"atoms": 96, "thickness_A": 13.0, "surface_cell": {"a": 8.8, "b": 10.35, "gamma": 90.0}}}, "ground_state": {"method": "r²SCAN", "program": "dft", "energy_above_hull_meV_per_atom": 6, "magnetic_order": "none"}, "notes_on_the_results": {"notes": ["Another cut of this face gives 1.69 J/m²."]}, "run_times": {"this_property": ["The learned potential PET-OMat, first guess at the structure, which DFT may not use (32 atoms): 10 s on 4 vCPUs (Intel Xeon).", "The learned potential PET-OMat, screening and relaxations of candidate slabs, 3 runs (at most 112 atoms): from 49 s (1 face) to 3.6 min (14 faces) on 16 vCPUs, summing to 5.3 min.", "r²SCAN relaxation in a fixed cell, 4 runs (cell with vacuum): from 75 s (64 atoms, 25 k-points, 5 steps) to 2.9 min (96 atoms, 20 k-points, 5 steps) on 16 vCPUs (AMD EPYC), summing to 6.8 min.", "r²SCAN relaxation in a fixed cell (96 atoms, 20 k-points, cell with vacuum, 5 steps): 7 s on one H100 GPU.", "r²SCAN single point, 5 runs: from 70 s (32 atoms, 560 k-points) to 4.0 min (96 atoms, 42 k-points, cell with vacuum) on 16 vCPUs, summing to 11 min.", "r²SCAN single point, 3 runs: from 7 s (32 atoms, 640 k-points) to 8 s (96 atoms, 42 k-points, cell with vacuum) on one H100 GPU, summing to 22 s.", "Together these used 6.1 vCPU-hours and 29 s of an H100.", "These runs were for 5 cuts of its faces together."]}}